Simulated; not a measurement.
{"fragment": "CH3N(CH)CH3", "formula": "C3H7N", "face": "Al₃Ti(110)", "about": "Part of a network of reactions for the thermal atomic layer deposition of Al3Ti on itself. The slab was cut from the crystal at rev-vdW-DF2's lattice (a = 3.833, c = 8.610 Å), and is 8.1 Å thick, with its lowest 57% of atoms held and Al outermost. In rev-vdW-DF2 it had the lowest surface energy of 23 endings of 9 low-index faces that aren't polar, each in its smallest cell, at chemical potentials midway between those of the film's equilibria with its two neighbouring solids. In rev-vdW-DF2's tests of this slab with Cl, CO and an adatom, a finer k-mesh than the energies' moved an energy of adsorption by up to 0.03 eV (1.9%), a wider cell (where the site was the same) by 0.007 eV (0.5%), and more held layers by 0.07 eV (4.5%), where the percentages are of those energies' mean size.", "method": "Plane-wave PAW DFT. rev-vdW-DF2 made the structures and vibrations, from starts that learned potentials proposed, and r²SCAN+rVV10, optB88-vdW and RPBE are single points on those structures. optB88-vdW is close kin to rev-vdW-DF2, so their agreement shows little, and RPBE has no dispersion, so it binds large fragments too weakly. A star marks what is adsorbed. Each fragment is alone in its cell on a clean face, where a film that grows is crowded and rough. Energies are electronic, with no zero-point energy unless they say so. The slab is Al66Ti18, with its lowest 48 atoms held, in a cell of 1.40 nm² by 25 Å, with a dipole correction. Its k-mesh is 2×2 shifted for structures and 3×3 shifted for energies, which are extrapolated from a Gaussian smearing of 0.2 eV. Each energy had a search for lower electronic states. rev-vdW-DF2's also tested for a magnet, and the other methods have spin only where it found one. Free molecules and solids were relaxed in rev-vdW-DF2 too, in cells and meshes of their own, and each method has one cutoff for them and the slab. Atoms count as bonded within 1.22 times the sum of their covalent radii plus 0.1 Å, and hollows of different stacking aren't told apart. Wavenumbers are with the slab held still, so by the reduced mass the stretch of a bond to one of its atoms is too low, by up to about half where that atom is much the lighter.", "search": "The learned potential PET-MAD relaxed 112 starts, which were made by docking it at random sites. It then tried 64 changes to the lowest. Another learned potential relaxed 144 more starts. DFT relaxed 3 of the proposed structures.", "known_errors": ["Against 9 binding energies of H, O and small molecules on Ru, Rh and Ir, derived from measurements, the mean absolute error was 0.33 eV (29% of the mean size) in rev-vdW-DF2, 0.49 (43%) in r²SCAN+rVV10, 0.33 (29%) in optB88-vdW and 0.29 (25%) in RPBE. In rev-vdW-DF2, all of them were too strong. RPBE's error is mostly that of NH₃ and two alkanes, which it binds too weakly or not at all. In rev-vdW-DF2, 7 differences between them of over 0.2 eV (0.61 on average) were 25% off, and 100% had the right sign. So rev-vdW-DF2 missed our pass mark (0.2 eV and 25%, with differences under 50% off and 85% right in sign). Trends between faces are barely tested. No measured case had a halogen, a precursor or a large ligand, or was on Mo or a compound.", "A random 75 early fragments were searched again, about three times as hard and from another seed. In rev-vdW-DF2 that found a state over 0.1 eV lower (3% of a mean formation energy) in 6 of them, by at most 0.8 eV. The larger ones among them had had about 50 to 65 starts on PET-MAD, where later ones have 112."], "formation_energy_eV": {"reaction": "3 CH4(g) + NH3(g) → CH3N(CH)CH3* + 4 H2(g)", "rev-vdW-DF2": 2.81, "r²SCAN+rVV10": 3.18, "optB88-vdW": 2.72, "RPBE": 4.25, "range": "1.53 eV, 47% of their mean size (0.46 eV without RPBE)", "signs": "agree"}, "in_rev-vdW-DF2": {"bonded": "C to 2 Al and 1 Ti; N to 1 Al", "bonds_to_the_slab_Å": {"C1–Al(s)": [1.95, 2.19], "C1–Ti(s)": [2.48], "N3–Al(s)": [1.97]}, "own_bonds_Å": {"C1–N3": 1.51, "N3–C4": 1.48, "N3–C8": 1.47}, "bader_charge_e": -1.46, "bader_charges_e": {"C1": -1.0, "N3": -1.16, "C4": 0.3, "C8": 0.3}, "work_function_eV": {"clean": 4.3, "with_it": 3.79}, "d_band_centre_of_the_bonded_atoms_when_clean_eV": 1.23, "largest_move_of_a_slab_atom_Å": 0.24, "poses_and_their_eV_above_it_on_the_structures_mesh": [["C to 2 Al and 1 Ti; N to 1 Al", 0.0], ["C to 2 Al and 1 Ti; N to 1 Ti", 0.35], ["C to 2 Al", 0.39]], "structure_Å": "C1 0.00 0.00 1.04; H2 -0.39 -0.90 1.53; N3 1.08 0.63 1.88; C4 0.62 1.72 2.76; H5 0.12 2.49 2.15; H6 -0.08 1.33 3.51; H7 1.49 2.18 3.25; C8 1.84 -0.37 2.66; H9 2.20 -1.16 1.99; H10 1.18 -0.82 3.42; H11 2.69 0.11 3.15; Ti(s) 0.23 -1.15 -1.14; Al(s) 1.70 0.97 0.05; Al(s) -1.33 1.08 0.09"}, "run_times": ["a search for a fragment's poses with the learned potential PET-MAD (95 atoms): 1,085 s on 16 vCPUs (Intel Xeon).", "relaxations with a learned potential, and not DFT (95 atoms): 25 s on one shared H100.", "rev-vdW-DF2 relaxation of a slab, 4 runs (84 to 95 atoms): 22 to 67 s each on 16 vCPUs (AMD EPYC).", "rev-vdW-DF2 single point on a slab, with a search for lower electronic states, 3 runs (84 to 95 atoms): 16 to 228 s each on 16 vCPUs (AMD EPYC).", "r²SCAN+rVV10 single point on a slab, with a search for lower electronic states, 2 runs (84 to 95 atoms): 87 to 201 s each on 16 vCPUs (AMD EPYC, Intel Xeon).", "optB88-vdW single point on a slab, with a search for lower electronic states, 2 runs (84 to 95 atoms): 23 to 40 s each on 16 vCPUs (AMD EPYC).", "RPBE single point on a slab, with a search for lower electronic states, 2 runs (84 to 95 atoms): 21 to 24 s each on 16 vCPUs (AMD EPYC).", "rev-vdW-DF2 force constants of an adsorbate by finite differences in the DFT code, 2 runs (95 atoms): 293 to 815 s each on 16 vCPUs (AMD EPYC)."]}